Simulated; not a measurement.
{"formula": "MnTiV4O12", "space_group": "C2", "property": "effective masses", "method": {"name": "r²SCAN+U without spin–orbit coupling or phonons, as the bare bands' conductivity masses, averaged over each edge's carriers at 300 K", "program": "The DFT code and BoltzTraP2 26.3.1"}, "notes": ["A carrier's mass is the harmonic mean over directions.", "The distance to the next band is the least at one k-point, among the states within 0.1 eV of the edge.", "The moments are held in their order, which a real crystal may have lost at 300 K. Another order, even of nearly the same energy, can halve or double a heavy mass.", "Values are capped at 50 mₑ. A heavier mass is only rough, and the interpolation's noise can make it far too light.", "These masses can depend strongly on the U, and with the same U two codes differed by a quarter in one of our tests. Real carriers in such a crystal may hop as small polarons, which are left out.", "The remaining notes are on the crystal's structure and ground state.", "In our tests on oxides, the gap in r²SCAN with a U missed measured ones by 0.5 eV on average, and was about as often too wide as too narrow.", "r²SCAN+U can choose the wrong magnetic order, or give one to a crystal that really has none."], "caution": "Some of these results are doubtful; see the notes after them.", "values": {"electron_mass_mₑ": 6.8, "electron_masses_by_direction_mₑ": {"at 8° from c": 4.3, "along b": 9.1, "at 8° from the normal to the bc plane": 9.7}, "electron_density_of_states_mass_mₑ": 5.9, "effective_density_of_conduction_states_at_300_K_per_cm3": 3.6e+20, "distance_to_the_next_conduction_band_of_its_spin_eV": 0.04, "hole_mass_mₑ": 45, "hole_masses_by_direction_mₑ": {"at 13° from the normal to the bc plane": 22, "at 13° from c": 48, "along b": "over 50"}, "hole_density_of_states_mass_mₑ": 17, "effective_density_of_valence_states_at_300_K_per_cm3": 1.8e+21, "distance_to_the_next_valence_band_of_its_spin_eV": 0.01}, "structure": {"cell": {"a": 10.503, "b": 8.955, "c": 5.562, "beta": 107.85}, "sites": [["Mn", "2a", 0, -0.0131, 0], ["Ti", "2b", 0, 0.1646, 0.5], ["V", "4c", 0.2193, 0.6828, 0.0512], ["V", "4c", 0.2197, 0.4779, 0.5696], ["O", "4c", 0.1051, 0.0189, 0.3983], ["O", "4c", 0.1082, 0.1595, 0.8615], ["O", "4c", 0.1272, 0.3224, 0.4703], ["O", "4c", 0.162, 0.5841, 0.2539], ["O", "4c", 0.1545, 0.6196, 0.7461], ["O", "4c", 0.1835, 0.8696, 1.0763]], "relaxed_in": "r²SCAN+U (U = 1.7 eV on Mn, 1.4 eV on Ti and 1 eV on V)", "starting_structure": "a calculated one from the Materials Project"}, "ground_state": {"method": "r²SCAN+U", "program": "dft", "energy_above_hull_meV_per_atom": 58, "magnetic_order": "antiferromagnetic", "kind_of_order_is_decided_in_this_method": false}, "notes_on_the_results": {"notes": ["Holes: 21.9 mₑ at 13° from the normal to the bc plane, 48.2 at 13° from c and 1600 along b, with a harmonic mean of 44.8. Their density-of-states mass, with all bands and valleys, is 17.3 mₑ. At the edge's own wavevector, the next band of its spin lies 0.09 eV lower. Among the states within 0.1 eV of the edge, that vertical distance falls to about 0.01 eV.", "HSE06 puts a band edge in another valley, so the masses may differ from these.", "The gap of these bands, 1.28 eV, is well under HSE06's, 2.47, but HSE06 can overstate the gaps of such compounds, so either may be the nearer.", "The magnetic cell is twice as large as the crystal's primitive cell. That folds the bands, so the next band can be the same one, brought from another wavevector.", "The remaining notes are on the crystal's structure and ground state.", "The crystal's relaxation moved far from the starting structure.", "The magnetic order is undecided, since the lowest states are too close to rank with confidence.", "The gap depends on the order: in r²SCAN+U and on the same k-points, another state, with a net moment of 7.0 μB per formula unit, has a gap that is 0.27 eV narrower."], "on_the_method": {"known_error": "We have no test on magnets or on bands as narrow as its electrons' and holes', whose masses depend strongly on the functional and the U, and whose real carriers often hop as small polarons."}}, "run_times": {"this_property": ["r²SCAN+U single point with band energies, 6 runs (36 atoms, 84 k-points, spin-polarised): from 27 s (bands at 1 k-point) to 6.4 min (bands at 320 k-points) on 16 vCPUs (AMD EPYC), summing to 16 min.", "BoltzTraP2, band interpolation and Boltzmann transport (36 atoms, 16 bands, 209 irreducible k-points): 6 s on 4 vCPUs (AMD EPYC).", "Together these used 4.4 vCPU-hours."]}}